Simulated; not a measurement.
{"property": "binding energies and charge levels of a defect pair", "host": "wurtzite GaN", "formula": "GaN", "space_group": "P6_3mc", "defect": "Ge on a site of Ga next to a vacancy of Ga", "symbol": "Ge_Ga–v_Ga", "method": "The defects' values and the gaps are calculated by DFT, and not measured. The main ones are the hybrid HSE06's, with r²SCAN's beside them where those were obtained. The program is the DFT code (and for some runs version 0.2.0), a plane-wave PAW code, at 420 eV, with one mean-value k-point in each supercell. In every functional the cell is held at r²SCAN's lattice, and the host's sites and the distances between them are r²SCAN's. At each charge r²SCAN relaxed many starts in the small cell (sites, bonds made or broken, spins and random moves), and the best of those in the main cell. HSE06 then relaxed the best few at the charges that might be stable, with further starts where a carrier might settle on one atom. Charged cells have Kumagai and Oba's correction (Phys. Rev. B 89, 195205), by our own code, with the static permittivity. Band edges are the perfect crystal's in the same functional, a hybrid's from a coarse mesh plus r²SCAN's change to a fine one, and they aren't shifted to the measured gap. As a check of the size, r²SCAN's lowest structures were relaxed again in the large cell. There is no spin–orbit coupling, dispersion term or vibrational energy. Each run's spin is collinear and fixed. Open shells with no net spin were tried only on dangling bonds in a covalent crystal, or where some moments had turned over by themselves. Holes on separate anions were mostly tried only with parallel spins, so their net spin is undecided.", "known_error": "Against 60 measured levels of pairs, most of them in Si and none a deep one in an oxide, this method's HSE06 missed by 0.09 eV on average and by at most 0.42, so close levels or spins may be in the wrong order, and 14 of the 60 came out metastable or at or beyond a band's edge. Against 18 measured binding energies HSE06 missed by 0.21 eV on average and by at most 0.74, nearly always binding too strongly. Other functionals' values weren't checked against measurements. Levels in wide-gap oxides and nitrides are probably less sure, since they move with the share of exact exchange. The large cell moved about 95% of r²SCAN's levels and bindings by 0.09 eV or less, though it tends to move a layered host's further. Searching 61 defects again, with three times the random moves, found a lower state in HSE06 for 5 of them, by 0.2 to 0.5 eV, and at 7 of 183 stable charges.", "definitions": "The two parts are nearest neighbours of their kinds of site, and an interstitial lies beside its partner or on an atom beside it. A binding energy is the separate parts' energy less the pair's, so it's positive where they attract. At a fixed charge the parts share it in the cheapest way that their counted states allow, which may leave a hole (h⁺) or an electron (e⁻) to the crystal. At a given Fermi level each has its own stable charge, and electrons come and go at that level. A neutral defect is the lowest of its neutral state and its charged ones with their carriers given to the crystal, at the band's edge or self-trapped. Each charge has the lowest sites, shape and spin that were found for it, so a level may join states on unlike sites. Levels are thermodynamic. Stable charges, structures and unlabelled values are HSE06's. A level at or just beyond an edge is of a localised state, and may lie inside the real gap, above all where HSE06's is too narrow. Another functional's values are for the same charges, from its own valence band, and may lie outside its own gap. They're left out where no such state was obtained in it, or its lowest isn't counted. A state isn't counted if a carrier has over 30% of its weight spread on the far half of the atoms, so shallow, hydrogen-like levels are missing, and such a donor or acceptor shows as charged across the gap. Nor is one in which the host breaks down at an extreme charge, by joining its anions with more holes than the parts bring or by further atoms leaving their sites, though most that have a milder charge's shape do count, as do most pairs with v_O at +2. Such states weren't searched in full. A state's energy is its cell's less the perfect cell's, with its electrons exchanged at the valence band's top and no reservoir for its atoms. Its nearest atoms are in Å from its middle. An atom's moment is the spin in its share of the cell, which can be a neighbour's dangling bond's. A small v is a vacancy.", "notes_with_values_in_HSE06_unless_they_name_another_method": ["Some of these results are doubtful; see the notes after them."], "band_gap_eV": {"HSE06": 3.2, "r2SCAN": 2.35}, "binding_energies": {"at_fixed_charge": [{"reaction": "Ge_Ga(+1) + v_Ga(0) → Ge_Ga–v_Ga(+1)", "binding_eV": {"HSE06": 0.37, "r2SCAN": 0.25, "r2SCAN_in_the_large_cell": 0.25}}, {"reaction": "Ge_Ga(+1) + v_Ga(-1) → Ge_Ga–v_Ga(0)", "binding_eV": {"HSE06": 0.82, "r2SCAN": 0.81, "r2SCAN_in_the_large_cell": 0.81}}, {"reaction": "Ge_Ga(+1) + v_Ga(-2) → Ge_Ga–v_Ga(-1)", "binding_eV": {"HSE06": 1.18, "r2SCAN": 1.16, "r2SCAN_in_the_large_cell": 1.15}}, {"reaction": "Ge_Ga(+1) + v_Ga(-3) → Ge_Ga–v_Ga(-2)", "binding_eV": {"HSE06": 1.5, "r2SCAN": 1.48, "r2SCAN_in_the_large_cell": 1.49}}], "by_fermi_level_in_HSE06": [{"fermi_level": "the valence band's top", "reaction": "Ge_Ga(+1) + v_Ga(+1) + e⁻ → Ge_Ga–v_Ga(+1)", "binding_eV": {"HSE06": -0.35}}, {"fermi_level": "mid-gap", "reaction": "Ge_Ga(+1) + v_Ga(-1) + e⁻ → Ge_Ga–v_Ga(-1)", "binding_eV": {"HSE06": 0.95}}, {"fermi_level": "the conduction band's bottom", "reaction": "Ge_Ga(+1) + v_Ga(-3) → Ge_Ga–v_Ga(-2)", "binding_eV": {"HSE06": 1.5}}], "between_neutral_defects_in_HSE06": {"binding_eV": {"HSE06": 2.6}, "with_their_carriers_in_the_crystal": ["Ge_Ga(+1)"]}, "further_apart_in_r2SCAN": {"charge": -2, "about": "Some pairings beyond nearest neighbours, on the nearest pair's kinds of site, each relaxed once at its spin, with no search. A negative energy means that it's bound more strongly.", "pairings": [{"sites_apart_Å": 4.5, "energy_above_the_nearest_pair_eV": {"r2SCAN": 0.47}}, {"sites_apart_Å": 4.5, "energy_above_the_nearest_pair_eV": {"r2SCAN": 0.48}}, {"sites_apart_Å": 4.5, "energy_above_the_nearest_pair_eV": {"r2SCAN": 0.49}}, {"sites_apart_Å": 4.5, "energy_above_the_nearest_pair_eV": {"r2SCAN": 0.54}}]}}, "stable_charges_in_HSE06": [1, 0, -1, -2], "charge_transition_levels": [{"transition": "(+1/0)", "above_valence_band_eV": {"HSE06": 0.97, "r2SCAN": 0.42, "r2SCAN_in_the_large_cell": 0.44}, "below_conduction_band_in_HSE06_eV": 2.23}, {"transition": "(0/-1)", "above_valence_band_eV": {"HSE06": 1.47, "r2SCAN": 1.01, "r2SCAN_in_the_large_cell": 1.02}, "below_conduction_band_in_HSE06_eV": 1.73}, {"transition": "(-1/-2)", "above_valence_band_eV": {"HSE06": 1.9, "r2SCAN": 1.43, "r2SCAN_in_the_large_cell": 1.4}, "below_conduction_band_in_HSE06_eV": 1.3}], "parts_alone": {"Ge_Ga": {"stable_charges_in_HSE06": [1], "charge_transition_levels": []}, "v_Ga": {"stable_charges_in_HSE06": [1, 0, -1, -2, -3], "charge_transition_levels": [{"transition": "(+1/0)", "above_valence_band_eV": {"HSE06": 0.72, "r2SCAN": 0.04, "r2SCAN_in_the_large_cell": 0.04}, "below_conduction_band_in_HSE06_eV": 2.48}, {"transition": "(0/-1)", "above_valence_band_eV": {"HSE06": 1.42, "r2SCAN": 0.98, "r2SCAN_in_the_large_cell": 1.0}, "below_conduction_band_in_HSE06_eV": 1.78}, {"transition": "(-1/-2)", "above_valence_band_eV": {"HSE06": 1.83, "r2SCAN": 1.36, "r2SCAN_in_the_large_cell": 1.35}, "below_conduction_band_in_HSE06_eV": 1.37}, {"transition": "(-2/-3)", "above_valence_band_eV": {"HSE06": 2.22, "r2SCAN": 1.74, "r2SCAN_in_the_large_cell": 1.74}, "below_conduction_band_in_HSE06_eV": 0.98}]}}, "states": [{"method": "HSE06", "charge": 3, "stable_for_fermi_levels_eV": null, "net_spin_μB": 3, "structure": "One Ge lies on a 4-fold site of Ga, with 4 N at 1.86 to 1.87 Å. A 4-fold site of Ga is empty, 3.25 Å from the Ge. Of the host's other atoms, these have drawn together: N–N from 3.18 to 1.37 Å. Of the host's other atoms, these have drawn apart: N–Ga from 1.95 to 3.17 Å and N–Ga from 1.95 to 3.21 Å. Its largest moments, in μB, are 0.86 on N, 0.85 on N, 0.45 on N and 0.44 on N.", "energy_eV": {"HSE06": 3278.062}, "of_which_Kumagai_Oba_correction_eV": 1.004}, {"method": "HSE06", "charge": 2, "stable_for_fermi_levels_eV": null, "net_spin_μB": 0, "structure": "One Ge lies on a 4-fold site of Ga, with 4 N at 1.86 to 1.88 Å. A 4-fold site of Ga is empty, 3.25 Å from the Ge. Its largest moments, in μB, are 0.87 on N, 0.86 on N, -0.85 on N and -0.84 on N. With opposed moments it may be a broken-symmetry stand-in, in which case the true spin state and the gaps to other spins may differ.", "energy_eV": {"HSE06": 3277.407}, "of_which_Kumagai_Oba_correction_eV": 0.384}, {"method": "HSE06", "charge": 1, "stable_for_fermi_levels_eV": [0.0, 0.97], "net_spin_μB": 3, "structure": "One Ge lies on a 4-fold site of Ga, with 4 N at 1.81 to 1.90 Å. A 4-fold site of Ga is empty, 3.16 Å from the Ge. Its largest moments, in μB, are 0.87 on N, 0.86 on N and 0.85 on N.", "energy_eV": {"HSE06": 3277.319}, "of_which_Kumagai_Oba_correction_eV": 0.021, "nearest_atoms": ["Ge -1.58 -0.01 -0.01", "N -0.14 -0.91 -0.63", "N -1.61 1.78 -0.61", "N -3.17 -0.87 -0.61", "N -1.61 0.01 1.89", "N 1.59 2.09 -0.71", "N 1.58 0.02 2.21", "N 3.39 -1.03 -0.71"], "next_state_found": {"method": "HSE06", "higher_by_eV": {"HSE06": 0.0}, "net_spin_μB": 1, "structure": "One Ge lies on a 4-fold site of Ga, with 4 N at 1.80 to 1.90 Å. A 4-fold site of Ga is empty, 3.16 Å from the Ge. Its largest moments, in μB, are 0.87 on N, -0.86 on N and 0.85 on N. With opposed moments it may be a broken-symmetry stand-in, in which case the true spin state and the gaps to other spins may differ."}}, {"method": "HSE06", "charge": 0, "stable_for_fermi_levels_eV": [0.97, 1.47], "net_spin_μB": 2, "structure": "One Ge lies on a 4-fold site of Ga, with 4 N at 1.79 to 1.91 Å. A 4-fold site of Ga is empty, 3.16 Å from the Ge. Its largest moments, in μB, are 0.84 on N and 0.83 on N.", "energy_eV": {"HSE06": 3278.291}, "of_which_Kumagai_Oba_correction_eV": 0, "nearest_atoms": ["Ge 1.58 -0.01 -0.01", "N 0.19 -0.96 -0.64", "N 1.61 1.78 -0.60", "N 1.61 0.01 1.89", "N 3.18 -0.87 -0.60", "N -1.61 1.94 -0.63", "N -3.39 -1.02 -0.71", "N -1.59 0.02 2.23"]}, {"method": "HSE06", "charge": -1, "stable_for_fermi_levels_eV": [1.47, 1.9], "net_spin_μB": 1, "structure": "One Ge lies on a 4-fold site of Ga, with 4 N at 1.79 to 1.91 Å. A 4-fold site of Ga is empty, 3.14 Å from the Ge. Its largest moments, in μB, are 0.84 on N.", "energy_eV": {"HSE06": 3279.761}, "of_which_Kumagai_Oba_correction_eV": 0.309, "nearest_atoms": ["Ge 0.80 0.46 -1.27", "N 0.97 0.56 0.51", "N -0.73 -0.42 -1.94", "N 2.33 -0.44 -1.96", "N 0.79 2.24 -1.96", "N -0.79 -2.44 0.62", "N -2.51 0.53 0.62", "N -0.80 -0.46 3.50"]}, {"method": "HSE06", "charge": -2, "stable_for_fermi_levels_eV": [1.9, 3.2], "net_spin_μB": 0, "structure": "One Ge lies on a 4-fold site of Ga, with 4 N at 1.78 to 1.91 Å. A 4-fold site of Ga is empty, 3.15 Å from the Ge.", "energy_eV": {"HSE06": 3281.658}, "of_which_Kumagai_Oba_correction_eV": 0.949, "nearest_atoms": ["Ge 0.80 0.46 -1.28", "N 0.99 0.57 0.50", "N -0.73 -0.42 -1.94", "N 2.33 -0.44 -1.96", "N 0.79 2.24 -1.96", "N -0.80 -2.48 0.58", "N -2.55 0.55 0.58", "N -0.80 -0.46 3.44"]}], "search": {"charges_tried": [-4, -3, -2, -1, 0, 1, 2, 3, 4], "r2SCAN_relaxations_in_the_small_cell": 498, "r2SCAN_relaxations_in_the_main_cell": 44, "HSE06_relaxations": 19}, "host_crystal": {"lattice": "relaxed in r²SCAN", "primitive_cell_Å": ["3.1830 0.0000 0.0000", "-1.5915 2.7566 0.0000", "0.0000 0.0000 5.1833"], "atoms_Å": ["Ga 0.0000 1.8377 0.0001", "Ga 1.5915 0.9189 2.5917", "N 0.0000 1.8377 1.9530", "N 1.5915 0.9189 4.5447"], "static_permittivity_in_r2SCAN_xx_yy_zz": [9.6, 9.6, 10.6], "supercells": {"small": {"atoms": 72, "nearest_image_Å": 9.9}, "main": {"atoms": 156, "nearest_image_Å": 12.6, "matrix": [[3, -1, 1], [-2, -3, 2], [1, -2, -2]], "k_point": [0.23, 0.27, 0.25]}, "large": {"atoms": 312, "nearest_image_Å": 16.4}}}, "notes_on_the_results": {"notes_with_values_in_HSE06_unless_they_name_another_method": ["Ge_Ga–v_Ga(+1) has another spin within 0.1 eV, so its spin is undecided.", "Ge_Ga–v_Ga(+3) has a state in which atoms of the host have joined or left their sites to take the further holes, which isn't counted. It would lie under the less positive charges for a Fermi level below 0.25 eV.", "Ge_Ga–v_Ga(+4) has a state in which atoms of the host have joined or left their sites to take the further holes, which isn't counted. It would lie under the less positive charges for a Fermi level below 0.19 eV.", "v_Ga(+1) has another spin within 0.1 eV, so its spin is undecided.", "v_Ga(0) has another spin within 0.1 eV, so its spin is undecided.", "v_Ga(+2) has a state in which atoms of the host have joined or left their sites to take the further holes, which isn't counted. It would lie under the less positive charges for a Fermi level below 0.34 eV.", "v_Ga(+3) has a state in which atoms of the host have joined or left their sites to take the further holes, which isn't counted. It would lie under the less positive charges for a Fermi level below 0.28 eV."]}, "run_times": ["search of many r²SCAN relaxations, four at a time, in the small cell, 14 runs (71 to 72 atoms): 419 to 2,184 s each on 16 vCPUs (AMD EPYC).", "r²SCAN relaxation, in the main cell, 49 runs: 47 to 449 s each on 8 vCPUs (AMD EPYC).", "HSE06 band edges, in the primitive cell (4 atoms): 11 s on 32 vCPUs (AMD EPYC).", "r²SCAN band edges, in the primitive cell, 2 runs (4 atoms): 6 to 9 s each on 32 vCPUs (AMD EPYC).", "HSE06 relaxation, in the main cell, 20 runs: 6 to 24 s each on one H100.", "r²SCAN relaxation, in the large cell: 58 s on 32 vCPUs (AMD EPYC).", "r²SCAN relaxation, in the large cell, 5 runs: 6 to 19 s each on one H100."]}